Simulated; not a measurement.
{"subject": "A step of wet etching: the Si–N bond of Si(NH₂)₃–NHBH₂, attacked in water by water, helped by H₃PO₄, with 3 further water molecules", "context": "The cluster is a free molecule that stands for one site of SiBN, with no lattice to hold it. The etchant is met in hot phosphoric acid. Clusters and etchants are crossed systematically, so this needn't be a workable etch, and one step's rate isn't a film's etch rate.", "cluster_smiles": "B[NH:2][Si:1](N)(N)N", "etchant_smiles": "[OH2:3].OP(O)(O)=O", "numbered_atoms": "1 is the centre, 2 leaves it, and 3 or an atom like it attacks. Protons on N, O, S and halogens are free to move, so the names are of the starting forms.", "total_charge": 0, "method": {"search": "A learned potential (OrbMol-v2), with a correction for the solvent that we fitted to DFT, searched at random for the complexes, intermediates and saddles, with protons passing directly or by way of the other molecules. It kept only paths on which the named etchant breaks the named bond, though a water may bind the centre too, and which leave the cluster's other bonds whole. So an attack by another of the molecules, on another bond or on a capping group may be faster. Most of that search ran on a quicker network that we taught to copy the potential, which then refined the lowest. All structures are closed shells, so no path by way of radicals, or of the solid's own electrons and holes, was searched.", "structures_and_vibrations": "B3LYP-D4 in PySCF, in a C-PCM continuum of water with SMD's radii (but at least 2 Å for metals), then converged the lowest candidates, followed each saddle downhill to both its ends by relaxations in short steps, and gave the vibrations, by differences of its forces. Its basis is def2-SVP on H to F, and def2-TZVP on heavier atoms without the main groups' f functions, with diffuse functions on N, chalcogens and halogens. Every structure, vibration and energy here is from DFT or beyond. ", "energies": "Final energies are single points by PySCF, in the def2-TZVPD basis with density fitting, in SMD's continuum of water at 25 °C, with SMD18's radii for Br and I and at least 2 Å for each metal. Elements past Kr have def2's scalar-relativistic core potentials, and there is no other relativity, no spin–orbit coupling and no counterpoise correction. The second continuum is C-PCM, with 1.2 times the van der Waals radii (1.32 Å for H, and at least 2.4 Å for metals) and no surface tensions. The values in a vacuum are on the same structures. There most ions with two or more negative charges don't bind their last electrons, which only the basis holds in. CCSD(T) is a composite estimate of its basis limit in a vacuum, with ωB97M-V's solvation energy added: Hartree–Fock in quadruple zeta, MP2's correlation extrapolated from triple and quadruple zeta (both by PySCF), and Psi4's DLPNO-CCSD(T) less its local MP2 in triple zeta, with its normal cut-offs, but for a tight one on pairs and looser ones on triples. The bases are jun-cc-pV(n+d)Z for H, B to F and Al to Cl, cc-pwCVnZ for the d block, and aug-cc-pwCVnZ less its highest diffuse shell for the heavier p block, with core potentials from Cu on. The d block's outer cores and the heavier p block's d shells are correlated, and other cores are frozen. On 14 small reactions of ours, the local approximation was 0.014 eV (0.6% of their mean size) from canonical CCSD(T) on average, and at most 0.04 eV (3%), and bound every complex a little too weakly.", "charges_and_bond_orders": "Charges, Wiberg's bond orders (both in intrinsic atomic orbitals) and frontier levels are ωB97M-V's in SMD. Atoms are numbered by their lines in that point's own structure, and angles are in degrees.", "free_energies": "A free energy adds to each method's energy the zero-point and thermal terms of a rigid rotor and harmonic oscillator, with Grimme's free-rotor entropy for soft modes, at 1 mol/L. Each state is the lowest arrangement that was found for it, with no symmetry number or entropy of conformers, so values are for one bond. Changes of conformer and of hydrogen bonds, the moves of protons away from an intermediate's centre or within the reactants' and products' complexes, and a metal's uptake of water are all taken to be fast.", "barriers_and_rates": "The barrier is the largest rise in free energy along the path, from the separate reactants, their complex, or any intermediate that is reached before that rise's top. B3LYP-D4, with estimated thermal terms, judges which minima off the path are so reached. But where such a minimum seemed deep enough to raise the barrier, and its way in lay within about 30 kJ/mol of that top, ωB97M-V at 25 °C settles it for all methods. Every method's barrier is along the path that is lowest by ωB97M-V, which needn't be its own lowest. Rates are Eyring's, with no tunnelling or recrossing. The continuum is that of pure water at 25 °C at every temperature, which is a rough stand-in for a hot or concentrated bath, and its own entropy is counted in the energy. Bringing molecules together costs a gas's entropy here, so a barrier from the separate reactants probably grows too fast with temperature, by roughly 15 kJ/mol in 100 K, and these rates give no reliable activation energy."}, "known_errors": "These calculations missed their check against measurements, in every method. On 31 measured rates of molecules in water, ωB97M-V's barriers are 13 kJ/mol (17%) off on average, which is over a hundredfold in rate. It orders 49 of 53 clearly different pairs of molecules' rates rightly, but its differences are about as far off as the measured ones are large. Against 19 etch rates of Si, Ge and their compounds, each taken as one site's barrier, it's 27 kJ/mol (30%) off, and orders only 16 of 21 clear pairs rightly, so it doesn't predict selectivities. Its 22 activation energies are 30 kJ/mol (51%) too low on average. No molecule tested an oxidation, fluoride's attack on Si, or any bond of Si or Ge but Si–O, and nothing tested HfO₂, ZrO₂, a low-k film or any III–V compound but AlN. For Si–N bonds, ωB97M-V's barriers are 38 kJ/mol (40%) too low on average against six etch rates of silicon nitride, and they wrongly make it faster than silica in dilute HF. Water's own path also runs in such a bath, so a barrier above water's doesn't mean that this etchant slows the step. In our own tests, three new searches in place of the one, with an earlier and less thorough way of following them up, moved 102 barriers by 4 kJ/mol (6%) on average, 13 of them by over 10, and by at most 26. Converging and vibrating the structures again in a triple-zeta basis on every atom moved 21 smaller cases' barriers by 1.2 kJ/mol (1.4%) on average, and by at most 4. The forces leave out the grid's response. Adding it, on a finer grid, moved 34 structures' free energies by 0.3 kJ/mol on average (0.4% of a typical barrier), and by at most 3.", "separate_reactants": {"about": "The zero of every level is the cluster alone at 1 mol/L, and the etchant together with its waters at 1 mol/L, each in the continuum.", "cluster": {"centre": "Si3", "centre's_charge": 1.75, "centre's_neighbours": [{"atoms": "Si3–N2", "group": "NH(B), which leaves", "length_ang": 1.76, "bond_order": 0.67, "charge": -0.95, "hydrogen_bonds_accepted": 0}, {"atoms": "Si3–N4", "group": "NH₂", "length_ang": 1.72, "bond_order": 0.81, "charge": -1.06, "hydrogen_bonds_accepted": 0, "angle_from_the_leaving_atom": 102}, {"atoms": "Si3–N5", "group": "NH₂", "length_ang": 1.714, "bond_order": 0.81, "charge": -1.05, "hydrogen_bonds_accepted": 0, "angle_from_the_leaving_atom": 105}, {"atoms": "Si3–N6", "group": "NH₂", "length_ang": 1.712, "bond_order": 0.83, "charge": -1.05, "hydrogen_bonds_accepted": 0, "angle_from_the_leaving_atom": 119}], "highest_filled_eV": -9.312, "lowest_empty_eV": 0.822}, "etchant_with_its_waters": {"molecules": "H₃PO₄ + 4 H₂O", "highest_filled_eV": -11.133}}, "mechanism": "associative: the centre takes a new group, and the bond breaks afterwards", "lowest_path_found": [{"point": "the reactants' complex", "molecules": "BSiH₁₀N₄⁺ + H₂PO₄⁻ + 4 H₂O", "free_energy_at_25_C_kJ_per_mol": {"ωB97M-V": -8.7, "PBE0-D3(BJ)": -20.7, "r²SCAN-D4": -17.0, "LC-ωPBE-D3(BJ)": -14.8, "ωB97M-V in C-PCM": -2.1}, "energy_without_thermal_terms_by_ωB97M-V_kJ_per_mol": -76.4, "centre": "Si3", "centre's_charge": 1.8, "centre's_neighbours": [{"atoms": "Si3–N2", "group": "NH(B), which leaves", "length_ang": 1.729, "bond_order": 0.74, "charge": -0.96, "hydrogen_bonds_accepted": 0}, {"atoms": "Si3–N4", "group": "NH₃", "length_ang": 1.827, "bond_order": 0.57, "charge": -0.81, "hydrogen_bonds_accepted": 0, "angle_from_the_leaving_atom": 106}, {"atoms": "Si3–N5", "group": "NH₂", "length_ang": 1.715, "bond_order": 0.82, "charge": -1.01, "hydrogen_bonds_accepted": 1, "angle_from_the_leaving_atom": 115}, {"atoms": "Si3–N6", "group": "NH₂", "length_ang": 1.68, "bond_order": 0.91, "charge": -1.04, "hydrogen_bonds_accepted": 0, "angle_from_the_leaving_atom": 111}]}, {"point": "saddle 1", "what": "Between the two ends of its descents, Si3–O15 forms.", "unstable_mode_per_cm": "38i", "that_mode_mostly_changes": ["Si3–O15"], "free_energy_at_25_C_kJ_per_mol": {"ωB97M-V": 8.0, "PBE0-D3(BJ)": 0.0, "r²SCAN-D4": 2.0, "LC-ωPBE-D3(BJ)": 1.4, "ωB97M-V in C-PCM": 24.2}, "energy_without_thermal_terms_by_ωB97M-V_kJ_per_mol": -55.8, "centre": "Si3", "centre's_charge": 1.8, "centre's_neighbours": [{"atoms": "Si3–N2", "group": "NH(B), which leaves", "length_ang": 1.721, "bond_order": 0.73, "charge": -0.97, "hydrogen_bonds_accepted": 0}, {"atoms": "Si3–N4", "group": "NH₃", "length_ang": 1.839, "bond_order": 0.57, "charge": -0.79, "hydrogen_bonds_accepted": 0, "angle_from_the_leaving_atom": 104}, {"atoms": "Si3–N5", "group": "NH₂", "length_ang": 1.72, "bond_order": 0.81, "charge": -1.0, "hydrogen_bonds_accepted": 1, "angle_from_the_leaving_atom": 110}, {"atoms": "Si3–N6", "group": "NH₂", "length_ang": 1.69, "bond_order": 0.89, "charge": -1.03, "hydrogen_bonds_accepted": 0, "angle_from_the_leaving_atom": 118}, {"atoms": "Si3–O15", "group": "OH₂", "length_ang": 3.209, "bond_order": 0.03, "charge": -0.82, "hydrogen_bonds_accepted": 0, "angle_from_the_leaving_atom": 84}]}, {"point": "intermediate 1", "what": "an adduct", "molecules": "BSiH₁₂N₄O⁺ + H₂PO₄⁻ + 3 H₂O", "free_energy_at_25_C_kJ_per_mol": {"ωB97M-V": -16.9, "PBE0-D3(BJ)": -25.9, "r²SCAN-D4": -29.1, "LC-ωPBE-D3(BJ)": -26.3, "ωB97M-V in C-PCM": -0.7}, "energy_without_thermal_terms_by_ωB97M-V_kJ_per_mol": -98.3, "centre": "Si3", "centre's_charge": 1.73, "centre's_neighbours": [{"atoms": "Si3–N2", "group": "NH(B), which leaves", "length_ang": 1.753, "bond_order": 0.7, "charge": -0.94, "hydrogen_bonds_accepted": 0}, {"atoms": "Si3–N4", "group": "NH₂", "length_ang": 1.749, "bond_order": 0.77, "charge": -0.99, "hydrogen_bonds_accepted": 1, "angle_from_the_leaving_atom": 119}, {"atoms": "Si3–N5", "group": "NH₂", "length_ang": 1.753, "bond_order": 0.75, "charge": -0.98, "hydrogen_bonds_accepted": 1, "angle_from_the_leaving_atom": 119}, {"atoms": "Si3–N6", "group": "NH₃", "length_ang": 1.946, "bond_order": 0.47, "charge": -0.77, "hydrogen_bonds_accepted": 0, "angle_from_the_leaving_atom": 96}, {"atoms": "Si3–O13", "group": "OH₂", "length_ang": 1.899, "bond_order": 0.41, "charge": -0.72, "hydrogen_bonds_accepted": 0, "angle_from_the_leaving_atom": 90}]}, {"point": "saddle 2", "what": "Between the two ends of its descents, H30 moves from O15 to O10 and H34 moves from O11 to N4.", "unstable_mode_per_cm": "528i", "that_mode_mostly_changes": ["O15–H30", "O10–H30"], "free_energy_at_25_C_kJ_per_mol": {"ωB97M-V": -11.3, "PBE0-D3(BJ)": -24.5, "r²SCAN-D4": -29.6, "LC-ωPBE-D3(BJ)": -21.6, "ωB97M-V in C-PCM": -2.5}, "energy_without_thermal_terms_by_ωB97M-V_kJ_per_mol": -83.5, "centre": "Si3", "centre's_charge": 1.74, "centre's_neighbours": [{"atoms": "Si3–N2", "group": "NH(B), which leaves", "length_ang": 1.761, "bond_order": 0.69, "charge": -0.94, "hydrogen_bonds_accepted": 0}, {"atoms": "Si3–N4", "group": "NH₂", "length_ang": 1.766, "bond_order": 0.73, "charge": -0.97, "hydrogen_bonds_accepted": 1, "angle_from_the_leaving_atom": 118}, {"atoms": "Si3–N5", "group": "NH₂", "length_ang": 1.761, "bond_order": 0.74, "charge": -0.98, "hydrogen_bonds_accepted": 1, "angle_from_the_leaving_atom": 122}, {"atoms": "Si3–N6", "group": "NH₃", "length_ang": 2.038, "bond_order": 0.41, "charge": -0.77, "hydrogen_bonds_accepted": 0, "angle_from_the_leaving_atom": 89}, {"atoms": "Si3–O15", "group": "OH", "length_ang": 1.77, "bond_order": 0.54, "charge": -0.82, "hydrogen_bonds_accepted": 1, "angle_from_the_leaving_atom": 96}], "other_changing_bonds": [{"atoms": "N4–H34", "length_ang": 1.616, "bond_order": 0.19}, {"atoms": "O10–H30", "length_ang": 1.145, "bond_order": 0.49}, {"atoms": "O11–H34", "length_ang": 1.041, "bond_order": 0.64}, {"atoms": "O15–H30", "length_ang": 1.288, "bond_order": 0.35}]}, {"point": "intermediate 2", "what": "an adduct", "molecules": "BSiH₁₂N₄O⁺ + H₂PO₄⁻ + 3 H₂O", "free_energy_at_25_C_kJ_per_mol": {"ωB97M-V": -64.0, "PBE0-D3(BJ)": -71.7, "r²SCAN-D4": -75.7, "LC-ωPBE-D3(BJ)": -72.0, "ωB97M-V in C-PCM": -48.3}, "energy_without_thermal_terms_by_ωB97M-V_kJ_per_mol": -154.0, "centre": "Si3", "centre's_charge": 1.76, "centre's_neighbours": [{"atoms": "Si3–N2", "group": "NH(B), which leaves", "length_ang": 1.762, "bond_order": 0.67, "charge": -0.95, "hydrogen_bonds_accepted": 0}, {"atoms": "Si3–N4", "group": "NH₃", "length_ang": 1.984, "bond_order": 0.43, "charge": -0.76, "hydrogen_bonds_accepted": 0, "angle_from_the_leaving_atom": 90}, {"atoms": "Si3–N5", "group": "NH₃", "length_ang": 1.964, "bond_order": 0.46, "charge": -0.75, "hydrogen_bonds_accepted": 0, "angle_from_the_leaving_atom": 92}, {"atoms": "Si3–N6", "group": "NH₂", "length_ang": 1.731, "bond_order": 0.8, "charge": -1.01, "hydrogen_bonds_accepted": 1, "angle_from_the_leaving_atom": 121}, {"atoms": "Si3–O13", "group": "OH", "length_ang": 1.652, "bond_order": 0.75, "charge": -0.9, "hydrogen_bonds_accepted": 1, "angle_from_the_leaving_atom": 117}]}, {"point": "saddle 3", "what": "Between the two ends of its descents, H24 moves from O11 to N6.", "unstable_mode_per_cm": "878i", "that_mode_mostly_changes": ["O11–H24", "N6–H24"], "free_energy_at_25_C_kJ_per_mol": {"ωB97M-V": -53.5, "PBE0-D3(BJ)": -66.5, "r²SCAN-D4": -74.1, "LC-ωPBE-D3(BJ)": -66.1, "ωB97M-V in C-PCM": -35.7}, "energy_without_thermal_terms_by_ωB97M-V_kJ_per_mol": -135.5, "note": "By ωB97M-V, with the thermal terms, it lies under a neighbouring minimum, and so is no barrier from that side.", "centre": "Si3", "centre's_charge": 1.78, "centre's_neighbours": [{"atoms": "Si3–N2", "group": "NH(B), which leaves", "length_ang": 1.752, "bond_order": 0.71, "charge": -0.95, "hydrogen_bonds_accepted": 0}, {"atoms": "Si3–N4", "group": "NH₃", "length_ang": 1.961, "bond_order": 0.45, "charge": -0.76, "hydrogen_bonds_accepted": 0, "angle_from_the_leaving_atom": 92}, {"atoms": "Si3–N5", "group": "NH₃", "length_ang": 1.951, "bond_order": 0.48, "charge": -0.78, "hydrogen_bonds_accepted": 0, "angle_from_the_leaving_atom": 91}, {"atoms": "Si3–N6", "group": "NH₃", "length_ang": 1.798, "bond_order": 0.64, "charge": -0.89, "hydrogen_bonds_accepted": 0, "angle_from_the_leaving_atom": 120}, {"atoms": "Si3–O13", "group": "OH", "length_ang": 1.64, "bond_order": 0.79, "charge": -0.92, "hydrogen_bonds_accepted": 0, "angle_from_the_leaving_atom": 122}], "other_changing_bonds": [{"atoms": "N6–H24", "length_ang": 1.257, "bond_order": 0.46}, {"atoms": "O11–H24", "length_ang": 1.25, "bond_order": 0.39}]}, {"point": "intermediate 3", "what": "an adduct", "molecules": "BSiH₁₃N₄O²⁺ + HPO₄²⁻ + 3 H₂O", "free_energy_at_25_C_kJ_per_mol": {"ωB97M-V": -46.7, "PBE0-D3(BJ)": -57.2, "r²SCAN-D4": -63.5, "LC-ωPBE-D3(BJ)": -58.6, "ωB97M-V in C-PCM": -22.6}, "energy_without_thermal_terms_by_ωB97M-V_kJ_per_mol": -138.9, "centre": "Si3", "centre's_charge": 1.78, "centre's_neighbours": [{"atoms": "Si3–N2", "group": "NH(B), which leaves", "length_ang": 1.745, "bond_order": 0.73, "charge": -0.95, "hydrogen_bonds_accepted": 0}, {"atoms": "Si3–N4", "group": "NH₃", "length_ang": 1.952, "bond_order": 0.46, "charge": -0.76, "hydrogen_bonds_accepted": 0, "angle_from_the_leaving_atom": 93}, {"atoms": "Si3–N5", "group": "NH₃", "length_ang": 1.937, "bond_order": 0.49, "charge": -0.78, "hydrogen_bonds_accepted": 0, "angle_from_the_leaving_atom": 91}, {"atoms": "Si3–N6", "group": "NH₃", "length_ang": 1.84, "bond_order": 0.58, "charge": -0.82, "hydrogen_bonds_accepted": 0, "angle_from_the_leaving_atom": 118}, {"atoms": "Si3–O13", "group": "OH", "length_ang": 1.636, "bond_order": 0.81, "charge": -0.92, "hydrogen_bonds_accepted": 0, "angle_from_the_leaving_atom": 125}]}, {"point": "saddle 4", "what": "Between the two ends of its descents, Si3–O15 forms and H34 moves from O15 to O8.", "unstable_mode_per_cm": "106i", "that_mode_mostly_changes": ["Si3–O15"], "free_energy_at_25_C_kJ_per_mol": {"ωB97M-V": -13.6, "PBE0-D3(BJ)": -19.0, "r²SCAN-D4": -24.8, "LC-ωPBE-D3(BJ)": -21.6, "ωB97M-V in C-PCM": 6.0}, "energy_without_thermal_terms_by_ωB97M-V_kJ_per_mol": -108.0, "centre": "Si3", "centre's_charge": 1.78, "centre's_neighbours": [{"atoms": "Si3–N2", "group": "NH(B), which leaves", "length_ang": 1.736, "bond_order": 0.73, "charge": -0.95, "hydrogen_bonds_accepted": 0}, {"atoms": "Si3–N4", "group": "NH₃", "length_ang": 1.891, "bond_order": 0.55, "charge": -0.78, "hydrogen_bonds_accepted": 0, "angle_from_the_leaving_atom": 101}, {"atoms": "Si3–N5", "group": "NH₃", "length_ang": 1.939, "bond_order": 0.5, "charge": -0.76, "hydrogen_bonds_accepted": 0, "angle_from_the_leaving_atom": 103}, {"atoms": "Si3–N6", "group": "NH₃", "length_ang": 1.915, "bond_order": 0.52, "charge": -0.77, "hydrogen_bonds_accepted": 0, "angle_from_the_leaving_atom": 104}, {"atoms": "Si3–O7", "group": "OH", "length_ang": 1.676, "bond_order": 0.71, "charge": -0.93, "hydrogen_bonds_accepted": 0, "angle_from_the_leaving_atom": 101}, {"atoms": "Si3–O15", "group": "OH₂", "length_ang": 2.899, "bond_order": 0.07, "charge": -0.82, "hydrogen_bonds_accepted": 1, "angle_from_the_leaving_atom": 168}]}, {"point": "intermediate 4", "what": "an adduct", "molecules": "BSiH₁₄N₄O₂⁺ + H₂PO₄⁻ + 2 H₂O", "free_energy_at_25_C_kJ_per_mol": {"ωB97M-V": -88.0, "PBE0-D3(BJ)": -90.0, "r²SCAN-D4": -95.8, "LC-ωPBE-D3(BJ)": -97.0, "ωB97M-V in C-PCM": -76.7}, "energy_without_thermal_terms_by_ωB97M-V_kJ_per_mol": -182.0, "centre": "Si3", "centre's_charge": 1.73, "centre's_neighbours": [{"atoms": "Si3–N2", "group": "NH(B), which leaves", "length_ang": 1.834, "bond_order": 0.6, "charge": -0.91, "hydrogen_bonds_accepted": 0}, {"atoms": "Si3–N4", "group": "NH₃", "length_ang": 1.945, "bond_order": 0.47, "charge": -0.76, "hydrogen_bonds_accepted": 0, "angle_from_the_leaving_atom": 90}, {"atoms": "Si3–N5", "group": "NH₃", "length_ang": 1.98, "bond_order": 0.44, "charge": -0.75, "hydrogen_bonds_accepted": 0, "angle_from_the_leaving_atom": 89}, {"atoms": "Si3–N6", "group": "NH₃", "length_ang": 1.975, "bond_order": 0.46, "charge": -0.76, "hydrogen_bonds_accepted": 0, "angle_from_the_leaving_atom": 90}, {"atoms": "Si3–O7", "group": "OH", "length_ang": 1.751, "bond_order": 0.57, "charge": -0.88, "hydrogen_bonds_accepted": 1, "angle_from_the_leaving_atom": 173}, {"atoms": "Si3–O15", "group": "OH", "length_ang": 1.734, "bond_order": 0.6, "charge": -0.89, "hydrogen_bonds_accepted": 1, "angle_from_the_leaving_atom": 96}]}, {"point": "saddle 5", "what": "Between the two ends of its descents, H18 moves from O10 to N2.", "unstable_mode_per_cm": "636i", "that_mode_mostly_changes": ["O10–H18", "N2–H18"], "free_energy_at_25_C_kJ_per_mol": {"ωB97M-V": -17.2, "PBE0-D3(BJ)": -23.7, "r²SCAN-D4": -31.3, "LC-ωPBE-D3(BJ)": -34.7, "ωB97M-V in C-PCM": 18.7}, "energy_without_thermal_terms_by_ωB97M-V_kJ_per_mol": -97.4, "centre": "Si3", "centre's_charge": 1.74, "centre's_neighbours": [{"atoms": "Si3–N2", "group": "NH₂(B), which leaves", "length_ang": 1.941, "bond_order": 0.48, "charge": -0.88, "hydrogen_bonds_accepted": 0}, {"atoms": "Si3–N4", "group": "NH₃", "length_ang": 1.967, "bond_order": 0.45, "charge": -0.75, "hydrogen_bonds_accepted": 0, "angle_from_the_leaving_atom": 90}, {"atoms": "Si3–N5", "group": "NH₃", "length_ang": 1.944, "bond_order": 0.48, "charge": -0.76, "hydrogen_bonds_accepted": 0, "angle_from_the_leaving_atom": 91}, {"atoms": "Si3–N6", "group": "NH₃", "length_ang": 1.959, "bond_order": 0.47, "charge": -0.76, "hydrogen_bonds_accepted": 0, "angle_from_the_leaving_atom": 87}, {"atoms": "Si3–O7", "group": "OH", "length_ang": 1.727, "bond_order": 0.63, "charge": -0.94, "hydrogen_bonds_accepted": 0, "angle_from_the_leaving_atom": 176}, {"atoms": "Si3–O15", "group": "OH", "length_ang": 1.721, "bond_order": 0.62, "charge": -0.95, "hydrogen_bonds_accepted": 0, "angle_from_the_leaving_atom": 86}], "other_changing_bonds": [{"atoms": "N2–H18", "length_ang": 1.201, "bond_order": 0.49}, {"atoms": "O10–H18", "length_ang": 1.34, "bond_order": 0.31}], "other_imaginary_modes_counted_as_real_per_cm": ["20i"]}, {"point": "intermediate 5", "what": "an adduct", "molecules": "BSiH₁₅N₄O₂²⁺ + HPO₄²⁻ + 2 H₂O", "free_energy_at_25_C_kJ_per_mol": {"ωB97M-V": -20.5, "PBE0-D3(BJ)": -24.5, "r²SCAN-D4": -30.4, "LC-ωPBE-D3(BJ)": -34.3, "ωB97M-V in C-PCM": 14.8}, "energy_without_thermal_terms_by_ωB97M-V_kJ_per_mol": -115.7, "centre": "Si3", "centre's_charge": 1.76, "centre's_neighbours": [{"atoms": "Si3–N2", "group": "NH₂(B), which leaves", "length_ang": 2.147, "bond_order": 0.33, "charge": -0.82, "hydrogen_bonds_accepted": 0}, {"atoms": "Si3–N4", "group": "NH₃", "length_ang": 1.952, "bond_order": 0.47, "charge": -0.75, "hydrogen_bonds_accepted": 0, "angle_from_the_leaving_atom": 87}, {"atoms": "Si3–N5", "group": "NH₃", "length_ang": 1.916, "bond_order": 0.51, "charge": -0.77, "hydrogen_bonds_accepted": 0, "angle_from_the_leaving_atom": 89}, {"atoms": "Si3–N6", "group": "NH₃", "length_ang": 1.93, "bond_order": 0.51, "charge": -0.77, "hydrogen_bonds_accepted": 0, "angle_from_the_leaving_atom": 84}, {"atoms": "Si3–O7", "group": "OH", "length_ang": 1.702, "bond_order": 0.66, "charge": -0.94, "hydrogen_bonds_accepted": 0, "angle_from_the_leaving_atom": 176}, {"atoms": "Si3–O15", "group": "OH", "length_ang": 1.709, "bond_order": 0.64, "charge": -0.94, "hydrogen_bonds_accepted": 0, "angle_from_the_leaving_atom": 82}]}, {"point": "saddle 6", "what": "Between the two ends of its descents, Si3–N2 breaks.", "unstable_mode_per_cm": "140i", "that_mode_mostly_changes": ["N2–Si3"], "free_energy_at_25_C_kJ_per_mol": {"ωB97M-V": -10.3, "PBE0-D3(BJ)": -9.9, "r²SCAN-D4": -18.7, "LC-ωPBE-D3(BJ)": -19.7, "ωB97M-V in C-PCM": 26.4}, "energy_without_thermal_terms_by_ωB97M-V_kJ_per_mol": -100.7, "centre": "Si3", "centre's_charge": 1.78, "centre's_neighbours": [{"atoms": "Si3–N2", "group": "NH₂(B), which leaves", "length_ang": 2.394, "bond_order": 0.21, "charge": -0.8, "hydrogen_bonds_accepted": 0}, {"atoms": "Si3–N4", "group": "NH₃", "length_ang": 1.914, "bond_order": 0.53, "charge": -0.77, "hydrogen_bonds_accepted": 0, "angle_from_the_leaving_atom": 83}, {"atoms": "Si3–N5", "group": "NH₃", "length_ang": 1.941, "bond_order": 0.48, "charge": -0.75, "hydrogen_bonds_accepted": 0, "angle_from_the_leaving_atom": 87}, {"atoms": "Si3–N6", "group": "NH₃", "length_ang": 1.917, "bond_order": 0.52, "charge": -0.77, "hydrogen_bonds_accepted": 0, "angle_from_the_leaving_atom": 83}, {"atoms": "Si3–O7", "group": "OH", "length_ang": 1.685, "bond_order": 0.68, "charge": -0.92, "hydrogen_bonds_accepted": 0, "angle_from_the_leaving_atom": 82}, {"atoms": "Si3–O13", "group": "OH", "length_ang": 1.683, "bond_order": 0.68, "charge": -0.93, "hydrogen_bonds_accepted": 0, "angle_from_the_leaving_atom": 178}]}, {"point": "the products' complex", "molecules": "SiH₁₂N₃O₃⁺ + H₂PO₄⁻ + BH₄N + H₂O", "free_energy_at_25_C_kJ_per_mol": {"ωB97M-V": -128.3, "PBE0-D3(BJ)": -124.5, "r²SCAN-D4": -133.4, "LC-ωPBE-D3(BJ)": -136.0, "ωB97M-V in C-PCM": -107.3}, "energy_without_thermal_terms_by_ωB97M-V_kJ_per_mol": -215.2, "centre": "Si3", "centre's_charge": 1.78, "centre's_neighbours": [{"atoms": "Si3–N2", "group": "NH₂(B), which leaves", "length_ang": 4.47, "bond_order": 0, "charge": -0.77, "hydrogen_bonds_accepted": 0}, {"atoms": "Si3–N4", "group": "NH₃", "length_ang": 1.98, "bond_order": 0.43, "charge": -0.76, "hydrogen_bonds_accepted": 0}, {"atoms": "Si3–N5", "group": "NH₃", "length_ang": 1.941, "bond_order": 0.47, "charge": -0.77, "hydrogen_bonds_accepted": 0}, {"atoms": "Si3–N6", "group": "NH₃", "length_ang": 1.959, "bond_order": 0.45, "charge": -0.75, "hydrogen_bonds_accepted": 0}, {"atoms": "Si3–O7", "group": "OH", "length_ang": 1.731, "bond_order": 0.61, "charge": -0.96, "hydrogen_bonds_accepted": 0}, {"atoms": "Si3–O13", "group": "OH", "length_ang": 1.728, "bond_order": 0.62, "charge": -0.94, "hydrogen_bonds_accepted": 0}, {"atoms": "Si3–O14", "group": "OH", "length_ang": 1.765, "bond_order": 0.56, "charge": -0.87, "hydrogen_bonds_accepted": 1}]}], "another_path": {"mechanism": "associative: the centre takes a new group, and the bond breaks afterwards", "points": ["the reactants' complex", {"point": "saddle 7", "what": "Between the two ends of its descents, Si3–O15 forms.", "unstable_mode_per_cm": "38i", "that_mode_mostly_changes": ["Si3–O15"], "free_energy_at_25_C_kJ_per_mol": {"ωB97M-V": 27.7, "PBE0-D3(BJ)": 15.4, "r²SCAN-D4": 14.3, "LC-ωPBE-D3(BJ)": 17.8, "ωB97M-V in C-PCM": 46.3}, "energy_without_thermal_terms_by_ωB97M-V_kJ_per_mol": -43.0, "centre": "Si3", "centre's_charge": 1.81, "centre's_neighbours": [{"atoms": "Si3–N2", "group": "NH(B), which leaves", "length_ang": 1.701, "bond_order": 0.79, "charge": -0.97, "hydrogen_bonds_accepted": 0}, {"atoms": "Si3–N4", "group": "NH₃", "length_ang": 1.805, "bond_order": 0.61, "charge": -0.81, "hydrogen_bonds_accepted": 0, "angle_from_the_leaving_atom": 105}, {"atoms": "Si3–N5", "group": "NH₂", "length_ang": 1.667, "bond_order": 0.95, "charge": -1.02, "hydrogen_bonds_accepted": 0, "angle_from_the_leaving_atom": 120}, {"atoms": "Si3–N6", "group": "NH₃", "length_ang": 1.823, "bond_order": 0.6, "charge": -0.8, "hydrogen_bonds_accepted": 0, "angle_from_the_leaving_atom": 108}, {"atoms": "Si3–O15", "group": "OH₂", "length_ang": 2.915, "bond_order": 0.06, "charge": -0.81, "hydrogen_bonds_accepted": 0, "angle_from_the_leaving_atom": 80}]}, {"point": "intermediate 6", "what": "an adduct", "molecules": "BSiH₁₃N₄O²⁺ + HPO₄²⁻ + 3 H₂O", "free_energy_at_25_C_kJ_per_mol": {"ωB97M-V": -0.5, "PBE0-D3(BJ)": -10.3, "r²SCAN-D4": -15.3, "LC-ωPBE-D3(BJ)": -11.8, "ωB97M-V in C-PCM": 17.5}, "energy_without_thermal_terms_by_ωB97M-V_kJ_per_mol": -85.9, "centre": "Si3", "centre's_charge": 1.75, "centre's_neighbours": [{"atoms": "Si3–N2", "group": "NH(B), which leaves", "length_ang": 1.746, "bond_order": 0.7, "charge": -0.95, "hydrogen_bonds_accepted": 0}, {"atoms": "Si3–N4", "group": "NH₃", "length_ang": 1.854, "bond_order": 0.57, "charge": -0.79, "hydrogen_bonds_accepted": 0, "angle_from_the_leaving_atom": 113}, {"atoms": "Si3–N5", "group": "NH₂", "length_ang": 1.69, "bond_order": 0.91, "charge": -1.02, "hydrogen_bonds_accepted": 0, "angle_from_the_leaving_atom": 127}, {"atoms": "Si3–N6", "group": "NH₃", "length_ang": 1.957, "bond_order": 0.47, "charge": -0.77, "hydrogen_bonds_accepted": 0, "angle_from_the_leaving_atom": 91}, {"atoms": "Si3–O15", "group": "OH₂", "length_ang": 1.859, "bond_order": 0.45, "charge": -0.73, "hydrogen_bonds_accepted": 0, "angle_from_the_leaving_atom": 91}]}, {"point": "saddle 8", "what": "Between the two ends of its descents, H26 moves from O7 to O12 and H27 moves from O15 to O7.", "unstable_mode_per_cm": "720i", "that_mode_mostly_changes": ["O15–H27", "O7–H27"], "free_energy_at_25_C_kJ_per_mol": {"ωB97M-V": -1.2, "PBE0-D3(BJ)": -14.0, "r²SCAN-D4": -21.3, "LC-ωPBE-D3(BJ)": -14.9, "ωB97M-V in C-PCM": 19.7}, "energy_without_thermal_terms_by_ωB97M-V_kJ_per_mol": -79.4, "note": "By ωB97M-V, with the thermal terms, it lies under a neighbouring minimum, and so is no barrier from that side.", "centre": "Si3", "centre's_charge": 1.75, "centre's_neighbours": [{"atoms": "Si3–N2", "group": "NH(B), which leaves", "length_ang": 1.754, "bond_order": 0.69, "charge": -0.95, "hydrogen_bonds_accepted": 0}, {"atoms": "Si3–N4", "group": "NH₃", "length_ang": 1.865, "bond_order": 0.55, "charge": -0.79, "hydrogen_bonds_accepted": 0, "angle_from_the_leaving_atom": 114}, {"atoms": "Si3–N5", "group": "NH₂", "length_ang": 1.695, "bond_order": 0.9, "charge": -1.02, "hydrogen_bonds_accepted": 0, "angle_from_the_leaving_atom": 127}, {"atoms": "Si3–N6", "group": "NH₃", "length_ang": 1.991, "bond_order": 0.44, "charge": -0.77, "hydrogen_bonds_accepted": 0, "angle_from_the_leaving_atom": 89}, {"atoms": "Si3–O15", "group": "OH", "length_ang": 1.789, "bond_order": 0.53, "charge": -0.8, "hydrogen_bonds_accepted": 1, "angle_from_the_leaving_atom": 93}], "other_changing_bonds": [{"atoms": "O7–H26", "length_ang": 1.056, "bond_order": 0.6}, {"atoms": "O7–H27", "length_ang": 1.202, "bond_order": 0.43}, {"atoms": "O12–H26", "length_ang": 1.447, "bond_order": 0.24}, {"atoms": "O15–H27", "length_ang": 1.214, "bond_order": 0.41}]}, "intermediate 2", "saddle 3", "intermediate 3", "saddle 4", "intermediate 4", "saddle 5", "intermediate 5", "saddle 6", "the products' complex"]}, "other_minima": [{"point": "intermediate 7", "what": "an adduct", "molecules": "BSiH₁₄PN₄O₅ + 3 H₂O", "free_energy_at_25_C_kJ_per_mol": {"ωB97M-V": -106.2, "PBE0-D3(BJ)": -108.3, "r²SCAN-D4": -113.0, "LC-ωPBE-D3(BJ)": -118.0, "ωB97M-V in C-PCM": -95.9}, "energy_without_thermal_terms_by_ωB97M-V_kJ_per_mol": -202.1, "centre": "Si3", "centre's_charge": 1.73, "centre's_neighbours": [{"atoms": "Si3–N2", "group": "NH(B), which leaves", "length_ang": 1.831, "bond_order": 0.6, "charge": -0.92, "hydrogen_bonds_accepted": 0}, {"atoms": "Si3–N4", "group": "NH₃", "length_ang": 1.965, "bond_order": 0.47, "charge": -0.76, "hydrogen_bonds_accepted": 0, "angle_from_the_leaving_atom": 91}, {"atoms": "Si3–N5", "group": "NH₃", "length_ang": 1.94, "bond_order": 0.47, "charge": -0.75, "hydrogen_bonds_accepted": 0, "angle_from_the_leaving_atom": 92}, {"atoms": "Si3–N6", "group": "NH₃", "length_ang": 1.957, "bond_order": 0.46, "charge": -0.75, "hydrogen_bonds_accepted": 0, "angle_from_the_leaving_atom": 91}, {"atoms": "Si3–O7", "group": "OH", "length_ang": 1.745, "bond_order": 0.59, "charge": -0.89, "hydrogen_bonds_accepted": 1, "angle_from_the_leaving_atom": 93}, {"atoms": "Si3–O12", "group": "O(P)", "length_ang": 1.748, "bond_order": 0.54, "charge": -1.0, "hydrogen_bonds_accepted": 0, "angle_from_the_leaving_atom": 176}]}], "ways_into_side_wells": [{"from": "intermediate 3", "to": "intermediate 7", "point": "saddle 9", "what": "Between the two ends of its descents, Si3–O11 forms.", "unstable_mode_per_cm": "105i", "that_mode_mostly_changes": ["Si3–O11"], "free_energy_at_25_C_kJ_per_mol": {"ωB97M-V": -21.7, "PBE0-D3(BJ)": -25.8, "r²SCAN-D4": -33.8, "LC-ωPBE-D3(BJ)": -30.7, "ωB97M-V in C-PCM": 2.4}, "energy_without_thermal_terms_by_ωB97M-V_kJ_per_mol": -117.6, "centre": "Si3", "centre's_charge": 1.77, "centre's_neighbours": [{"atoms": "Si3–N2", "group": "NH(B), which leaves", "length_ang": 1.751, "bond_order": 0.69, "charge": -0.95, "hydrogen_bonds_accepted": 0}, {"atoms": "Si3–N4", "group": "NH₃", "length_ang": 1.943, "bond_order": 0.48, "charge": -0.75, "hydrogen_bonds_accepted": 0, "angle_from_the_leaving_atom": 96}, {"atoms": "Si3–N5", "group": "NH₃", "length_ang": 1.913, "bond_order": 0.51, "charge": -0.77, "hydrogen_bonds_accepted": 0, "angle_from_the_leaving_atom": 96}, {"atoms": "Si3–N6", "group": "NH₃", "length_ang": 1.885, "bond_order": 0.54, "charge": -0.77, "hydrogen_bonds_accepted": 0, "angle_from_the_leaving_atom": 102}, {"atoms": "Si3–O11", "group": "O(P)", "length_ang": 2.796, "bond_order": 0.09, "charge": -1.13, "hydrogen_bonds_accepted": 0, "angle_from_the_leaving_atom": 168}, {"atoms": "Si3–O13", "group": "OH", "length_ang": 1.648, "bond_order": 0.78, "charge": -0.91, "hydrogen_bonds_accepted": 0, "angle_from_the_leaving_atom": 113}]}], "net_reaction": {"about": "That bond's reaction with the neutral reagent, between separate molecules in the continuum with no explicit water, each at 1 mol/L but for water, which is pure. Against eight measured equilibria, ωB97M-V's net reactions are 28 kJ/mol (109%) too favourable for the four in which HF replaces a borate's OH, and 6 (47%) off on average for the rest.", "smiles": "BN[Si](N)(N)N + O >> BN + N[Si](N)(N)O", "free_energy_at_25_C_kJ_per_mol": {"ωB97M-V": -57.4, "PBE0-D3(BJ)": -55.0, "r²SCAN-D4": -60.0, "LC-ωPBE-D3(BJ)": -55.7, "CCSD(T)": -55.4, "ωB97M-V in C-PCM": -61.0}, "energy_without_thermal_terms_by_ωB97M-V_kJ_per_mol": -46.2}, "other_saddles_or_held_points": {"about": "These are the structures' own B3LYP-D4 energies, with no thermal terms, above the reactants' complex. None is on the paths above.", "list": [{"between": ["intermediate 7", "intermediate 2"], "is_a_saddle": true, "energy_kJ_per_mol": 0.2, "changing_bonds_ang": ["Si–O 2.61", "N–H 1.41", "O–H 1.12"]}, {"between": ["intermediate 2", "an adduct"], "is_a_saddle": true, "energy_kJ_per_mol": 0.8, "changing_bonds_ang": ["N–H 1.45", "O–H 1.10"]}, {"between": ["intermediate 1", "an adduct"], "is_a_saddle": true, "energy_kJ_per_mol": 6.5, "changing_bonds_ang": ["O–H 1.13", "O–H 1.30"]}, {"between": ["intermediate 2", "an adduct"], "is_a_saddle": true, "energy_kJ_per_mol": 25.0, "changing_bonds_ang": ["N–H 1.14", "O–H 1.43"]}, {"between": ["the products' complex", "an adduct"], "is_a_saddle": true, "energy_kJ_per_mol": 29.0, "changing_bonds_ang": ["N–Si 2.42"]}]}, "starts_in_the_search": 24446, "series": ["Si(NH₂)₃ bound to N, in which what changes is the group that leaves", "Si(NH₂)₃–NHBH₂ with each etchant"], "structures_ang": {"the separate cluster": ["B -1.792 -0.699 -1.398", "N -0.487 -0.235 -1.204", "Si 0.379 0.171 0.274", "N 2.017 0.175 -0.251", "N -0.221 -0.926 1.448", "N 0.152 1.717 0.974", "H -2.210 -0.870 -2.523", "H -2.507 -0.931 -0.450", "H 0.040 -0.042 -2.057", "H 2.358 -0.573 -0.852", "H 2.746 0.465 0.398", "H -0.386 -1.901 1.210", "H 0.069 -0.834 2.419", "H 0.546 2.546 0.536", "H -0.705 1.938 1.475"], "the reactants' complex": ["B 4.337 -1.228 0.055", "N 3.196 -0.794 0.755", "Si 1.729 -0.116 0.141", "N 0.559 -1.507 -0.043", "N 0.871 0.878 1.243", "N 1.997 0.639 -1.336", "O -1.232 -0.340 3.213", "O -3.719 1.340 -0.766", "P -2.519 0.623 -0.012", "O -1.536 1.852 0.296", "O -1.798 -0.341 -0.936", "O -3.059 0.035 1.260", "O -0.631 0.963 -2.992", "O -2.963 2.394 -3.071", "O 0.127 -2.578 2.525", "H 4.373 -1.134 -1.149", "H 5.273 -1.689 0.664", "H 3.225 -0.905 1.771", "H 0.380 -1.997 0.870", "H 0.899 -2.214 -0.704", "H 0.444 0.438 2.065", "H 1.349 1.732 1.535", "H 1.213 0.916 -1.932", "H 2.842 0.463 -1.873", "H -1.943 -0.192 2.533", "H -1.674 -0.296 4.073", "H -3.463 1.764 -1.644", "H -0.629 1.545 0.604", "H -0.371 -1.161 -0.397", "H -0.516 0.364 -3.744", "H -1.025 0.405 -2.268", "H -2.779 3.343 -2.992", "H -2.075 1.961 -3.155", "H -0.420 -1.818 2.854", "H -0.462 -3.347 2.555"], "saddle 1": ["B 0.638 -2.845 0.335", "N 0.440 -1.508 -0.041", "Si 1.580 -0.221 -0.112", "N 1.652 0.204 -1.899", "N 0.916 1.198 0.599", "N 3.185 -0.577 0.277", "O -1.162 -0.918 3.257", "O -3.261 1.872 -0.544", "P -2.857 0.504 0.183", "O -1.732 0.932 1.255", "O -2.226 -0.444 -0.815", "O -4.046 0.031 0.949", "O -0.910 0.438 -2.906", "O -1.292 2.964 -1.973", "O 1.574 -0.518 3.083", "H -0.302 -3.606 0.344", "H 1.739 -3.232 0.647", "H -0.525 -1.234 -0.285", "H 2.161 -0.512 -2.434", "H 2.140 1.091 -2.076", "H 1.138 1.294 1.592", "H 1.123 2.084 0.133", "H 3.682 -1.319 -0.215", "H 3.478 -0.535 1.251", "H -1.444 -0.290 2.555", "H -1.403 -1.792 2.915", "H -2.521 2.312 -1.057", "H -0.798 1.058 0.892", "H 0.698 0.279 -2.345", "H -1.218 0.056 -3.741", "H -1.476 0.052 -2.173", "H -0.529 3.161 -1.406", "H -1.057 2.126 -2.440", "H 2.001 -1.386 3.027", "H 0.612 -0.721 3.167"], "intermediate 1": ["B -0.892 -3.322 -1.579", "N -1.313 -2.057 -1.151", "Si -0.410 -0.587 -0.841", "N -0.927 0.895 -1.613", "N 0.890 -0.607 0.334", "N 0.896 -0.867 -2.256", "O -1.598 -1.707 2.627", "O 1.682 1.913 0.834", "P 0.396 2.851 1.051", "O 0.814 4.105 1.738", "O -0.687 2.003 1.705", "O -0.083 3.219 -0.431", "O -1.619 -0.131 0.551", "O 2.519 1.562 -1.957", "O -0.111 0.274 3.735", "H 0.267 -3.523 -1.860", "H -1.694 -4.223 -1.660", "H -2.300 -1.992 -0.901", "H 1.418 0.938 0.667", "H -1.914 1.119 -1.487", "H -0.373 2.387 -0.930", "H 1.747 -1.098 0.082", "H 0.467 -0.938 -3.184", "H 1.457 -1.716 -2.138", "H -1.056 -1.060 3.151", "H -2.438 -1.791 3.104", "H 3.483 1.479 -2.008", "H 2.340 1.824 -1.032", "H 1.556 -0.066 -2.279", "H 0.841 0.090 3.721", "H -1.703 -0.800 1.305", "H 0.633 -0.885 1.282", "H -0.696 1.023 -2.598", "H -1.339 0.739 0.999", "H -0.253 0.948 3.022"], "saddle 2": ["B 2.947 -2.145 -0.661", "N 1.585 -2.187 -0.989", "Si 0.185 -1.455 -0.212", "N -0.812 -0.351 -1.165", "N -0.363 -1.956 1.385", "N -0.965 -2.962 -0.959", "O 2.346 1.641 -1.041", "O -2.083 -0.210 2.471", "P -1.881 1.223 1.832", "O -0.343 1.472 1.747", "O -2.421 1.121 0.343", "O -2.619 2.260 2.589", "O -1.876 3.507 -1.220", "O 0.639 3.486 0.091", "O 1.057 -0.115 0.549", "H 3.341 -1.515 0.290", "H 3.735 -2.764 -1.342", "H 1.373 -2.778 -1.793", "H -1.349 -0.728 -1.945", "H -0.300 0.465 -1.508", "H -0.760 -2.888 1.497", "H 0.344 -1.829 2.111", "H -0.953 -3.015 -1.983", "H -1.950 -2.859 -0.691", "H 1.845 2.411 -0.680", "H 3.273 1.811 -0.814", "H -1.476 -0.931 2.050", "H -2.209 2.731 -0.729", "H -0.668 -3.883 -0.621", "H 0.321 0.713 1.205", "H -0.980 3.631 -0.843", "H 0.962 4.271 0.561", "H 0.290 2.884 0.787", "H -1.849 0.497 -0.262", "H 1.615 0.447 -0.049"], "intermediate 2": ["B -2.003 -2.243 2.578", "N -1.429 -2.479 1.325", "Si -0.638 -1.351 0.225", "N 0.923 -2.568 0.095", "N -2.143 -0.092 0.315", "N -0.854 -1.480 -1.487", "O 2.569 1.845 -1.276", "O -0.155 2.263 1.217", "P -0.488 3.257 0.127", "O -1.307 4.446 0.511", "O 0.870 3.790 -0.541", "O -1.253 2.490 -1.061", "O 0.387 -0.245 0.900", "O 3.062 0.057 0.677", "O 0.263 0.948 -2.536", "H -2.423 -3.169 3.234", "H -2.076 -1.115 3.011", "H -1.373 -3.461 1.050", "H 0.694 -3.511 -0.235", "H 1.372 -2.681 1.009", "H -1.981 0.772 -0.223", "H -3.014 -0.507 -0.031", "H -0.421 -2.245 -2.003", "H 0.002 0.057 -2.195", "H 1.151 1.141 -2.159", "H -0.664 1.907 -1.646", "H 3.374 2.099 -1.752", "H -2.332 0.202 1.277", "H 1.530 3.078 -0.773", "H 0.124 0.722 1.009", "H 2.854 1.225 -0.551", "H 2.099 -0.110 0.839", "H 3.399 0.433 1.504", "H 1.645 -2.205 -0.537", "H -1.763 -1.272 -1.899"], "saddle 3": ["B 3.849 -0.846 1.621", "N 2.487 -1.179 1.563", "Si 1.286 -1.011 0.298", "N 2.602 -1.370 -1.110", "N -0.099 -0.611 1.613", "N 0.985 0.601 -0.441", "O -0.838 2.797 0.777", "O -3.327 1.452 -1.868", "P -2.410 0.299 -1.212", "O -2.247 0.592 0.279", "O -1.029 0.399 -1.921", "O -3.119 -1.005 -1.507", "O 0.460 -2.304 -0.281", "O -2.122 -2.841 0.186", "O -2.134 3.841 -1.419", "H 4.425 -0.409 0.654", "H 4.448 -0.989 2.662", "H 2.104 -1.491 2.457", "H 2.166 -1.344 -2.037", "H 2.991 -2.312 -1.003", "H 0.185 0.112 2.282", "H -0.356 -1.432 2.170", "H 1.746 0.979 -1.011", "H -0.017 0.508 -1.194", "H -1.402 1.979 0.674", "H -1.065 3.164 1.644", "H -2.555 -2.214 -0.459", "H -0.483 -2.502 -0.031", "H 0.715 1.345 0.213", "H -1.646 3.608 -0.590", "H -2.338 -3.730 -0.132", "H -0.975 -0.259 1.159", "H 3.402 -0.728 -1.135", "H -2.751 4.543 -1.163", "H -2.937 2.361 -1.740"], "intermediate 3": ["B 3.891 -1.084 1.628", "N 2.483 -1.081 1.591", "Si 1.297 -0.976 0.315", "N 2.617 -1.305 -1.086", "N -0.108 -0.572 1.585", "N 1.002 0.674 -0.442", "O -0.818 2.757 0.718", "O -3.428 1.410 -1.837", "P -2.432 0.273 -1.242", "O -2.240 0.576 0.254", "O -1.103 0.397 -1.997", "O -3.152 -1.043 -1.482", "O 0.476 -2.251 -0.299", "O -2.077 -2.832 0.188", "O -2.232 3.834 -1.405", "H 4.553 -1.017 0.625", "H 4.440 -1.147 2.703", "H 2.070 -1.122 2.523", "H 2.167 -1.292 -2.008", "H 3.028 -2.239 -0.987", "H 0.143 0.161 2.258", "H -0.368 -1.393 2.142", "H 1.789 1.062 -0.971", "H 0.160 0.584 -1.135", "H -1.407 1.951 0.620", "H -0.995 3.107 1.604", "H -2.538 -2.212 -0.451", "H -0.465 -2.470 -0.048", "H 0.703 1.414 0.213", "H -1.704 3.593 -0.606", "H -2.282 -3.726 -0.123", "H -0.983 -0.234 1.107", "H 3.402 -0.647 -1.126", "H -2.842 4.526 -1.107", "H -3.050 2.322 -1.721"], "saddle 4": ["B 0.645 0.011 -3.691", "N 0.723 1.035 -2.737", "Si 0.609 1.031 -1.005", "N 0.318 -0.809 -0.675", "N 2.423 0.642 -0.442", "N -1.268 1.205 -0.671", "O 0.846 2.653 -0.662", "O -1.791 0.347 1.995", "P -1.679 -1.172 2.167", "O -1.929 -1.505 3.751", "O -2.729 -1.921 1.360", "O -0.256 -1.678 1.931", "O 2.154 -0.598 2.262", "O -2.417 -1.495 -1.277", "O 0.537 1.613 1.834", "H 0.476 -1.135 -3.351", "H 0.752 0.282 -4.864", "H 0.871 1.972 -3.116", "H 0.228 -1.069 0.340", "H -0.572 -1.149 -1.092", "H 2.990 1.495 -0.444", "H 2.489 0.238 0.511", "H -1.839 0.584 -1.261", "H -1.575 2.165 -0.844", "H 2.636 -0.908 3.042", "H 0.818 2.811 0.299", "H 2.892 -0.024 -1.067", "H 1.058 -1.407 -1.055", "H -1.536 0.965 0.315", "H 1.206 0.998 2.196", "H 1.274 -1.068 2.262", "H -2.588 -1.708 -0.315", "H -2.822 -1.262 4.046", "H -0.334 1.168 2.024", "H -2.609 -2.307 -1.767"], "intermediate 4": ["B -1.588 -1.249 3.236", "N -0.961 -0.290 2.450", "Si 0.025 -0.448 0.911", "N -1.173 0.790 0.007", "N 1.313 -1.597 1.883", "N 1.129 1.091 1.473", "O 1.084 -0.449 -0.482", "O 2.154 3.924 -2.409", "P 1.309 2.794 -1.916", "O 0.535 2.991 -0.630", "O 2.242 1.501 -1.759", "O 0.290 2.424 -3.105", "O -1.312 0.263 -2.937", "O -0.446 -2.232 -2.295", "O -0.815 -1.839 0.308", "H -1.513 -2.426 2.945", "H -2.218 -0.926 4.221", "H -1.096 0.667 2.778", "H -2.036 0.958 0.527", "H -1.443 0.425 -0.916", "H 1.660 -1.195 2.759", "H 2.129 -1.823 1.308", "H 1.019 1.890 0.819", "H 2.127 0.861 1.456", "H -1.487 -2.208 0.897", "H 0.873 -1.115 -1.155", "H 0.872 -2.487 2.132", "H -0.734 1.707 -0.196", "H 0.929 1.439 2.414", "H -0.732 -2.279 -1.346", "H -1.017 -0.677 -2.848", "H -0.637 -3.095 -2.690", "H -2.014 0.262 -3.604", "H 1.798 0.742 -1.258", "H -0.264 1.606 -2.979"], "saddle 5": ["B 0.827 0.894 -1.962", "N -0.259 0.224 -1.272", "Si -0.236 -1.573 -0.538", "N 0.886 -2.165 -2.040", "N -1.278 -1.006 1.002", "N 1.367 -1.034 0.450", "O -0.110 -3.182 0.075", "O -0.298 3.424 2.453", "P 0.232 2.401 1.491", "O -0.906 1.816 0.594", "O 1.253 3.119 0.430", "O 1.085 1.287 2.072", "O -1.820 3.510 -1.393", "O 0.174 -0.751 3.584", "O -1.651 -1.855 -1.477", "H 1.961 0.722 -1.604", "H 0.576 1.639 -2.874", "H -0.498 0.990 -0.379", "H 0.858 -3.189 -2.079", "H 1.880 -1.913 -2.022", "H -1.511 -0.002 0.989", "H -2.163 -1.521 1.015", "H 1.629 -1.769 1.113", "H 2.195 -0.882 -0.133", "H -2.019 -2.736 -1.327", "H -0.162 -3.302 1.032", "H -0.828 -1.156 1.922", "H 0.518 -1.837 -2.938", "H 1.265 -0.159 1.012", "H -0.409 -0.443 4.293", "H -1.528 2.935 -0.647", "H 0.485 0.073 3.126", "H -1.233 3.261 -2.123", "H 0.844 3.866 -0.037", "H -1.126 0.314 -1.810"], "intermediate 5": ["B 1.093 0.596 -2.606", "N -0.162 0.314 -1.937", "Si -0.443 -1.520 -0.857", "N 0.499 -2.419 -2.310", "N -1.294 -0.530 0.546", "N 1.237 -1.067 -0.023", "O -0.575 -3.020 -0.066", "O 0.107 3.418 2.128", "P 0.479 2.573 0.924", "O -0.722 2.158 0.068", "O 1.386 3.588 0.008", "O 1.364 1.369 1.261", "O -1.270 2.095 4.028", "O 0.145 -0.198 3.161", "O -1.879 -1.583 -1.781", "H 1.973 1.122 -1.980", "H 1.242 0.259 -3.751", "H -0.377 1.052 -1.222", "H 0.168 -3.390 -2.328", "H 1.522 -2.477 -2.252", "H -1.254 0.507 0.418", "H -2.282 -0.791 0.595", "H 1.404 -1.707 0.761", "H 2.067 -1.154 -0.617", "H -2.448 -2.324 -1.528", "H -0.628 -3.026 0.900", "H -0.892 -0.684 1.488", "H 0.278 -2.033 -3.233", "H 1.279 -0.096 0.390", "H -0.441 0.473 3.574", "H -2.205 2.133 3.780", "H 0.677 0.350 2.532", "H -0.795 2.616 3.321", "H 1.696 3.162 -0.808", "H -0.948 0.231 -2.586"], "saddle 6": ["B -1.902 0.382 -1.853", "N -0.616 0.153 -1.282", "Si -0.666 -1.453 0.493", "N -0.436 0.104 1.584", "N -2.567 -1.087 0.626", "N 1.230 -1.476 0.208", "O -1.013 -2.499 -0.780", "O 2.018 1.684 1.511", "P 2.273 2.056 -0.089", "O 3.373 3.088 -0.154", "O 0.894 2.542 -0.521", "O 2.643 0.718 -0.743", "O -0.653 -2.566 1.755", "O -1.339 2.760 0.891", "O 1.820 -0.358 -3.060", "H -2.564 1.306 -1.454", "H -2.333 -0.382 -2.678", "H -0.131 0.991 -0.920", "H -0.957 0.958 1.294", "H -0.757 -0.099 2.538", "H -3.091 -1.585 -0.102", "H -2.908 -1.460 1.520", "H 1.706 -1.686 1.093", "H 0.024 -0.384 -1.873", "H 2.169 0.087 -2.242", "H 2.384 -1.137 -3.177", "H -0.420 -3.257 -0.882", "H -2.868 -0.106 0.597", "H 1.705 -0.610 -0.165", "H 2.822 1.362 1.948", "H -0.470 2.782 0.400", "H -0.208 -2.341 2.584", "H -1.197 3.297 1.684", "H 0.537 0.447 1.679", "H 1.498 -2.231 -0.431"], "the products' complex": ["B 1.484 0.522 3.477", "N 1.383 1.669 2.701", "Si 0.658 -1.402 -0.465", "N -0.591 -2.927 -0.652", "N -0.319 -0.557 -1.912", "N 1.807 0.180 -0.339", "O 1.665 -2.104 -1.686", "O -0.871 4.249 -0.123", "P -0.945 2.815 -0.537", "O 0.130 2.282 -1.450", "O -2.398 2.517 -1.231", "O -1.084 1.905 0.756", "O 1.507 -2.212 0.804", "O -0.506 -0.599 0.591", "O -3.244 -0.181 -1.434", "H 2.429 0.381 4.219", "H 0.627 -0.329 3.397", "H 0.603 1.858 2.072", "H -0.820 -3.159 -1.624", "H -1.478 -2.775 -0.162", "H -0.139 0.461 -1.967", "H -1.343 -0.629 -1.796", "H 2.695 0.040 -0.825", "H 2.029 0.392 0.639", "H 2.396 -2.612 -1.309", "H 2.065 2.422 2.736", "H -0.445 -0.841 1.525", "H -2.520 2.979 -2.078", "H 1.373 1.038 -0.721", "H 1.412 -1.850 1.695", "H -0.872 0.914 0.632", "H -0.077 -0.960 -2.820", "H -0.170 -3.768 -0.248", "H -3.009 0.766 -1.331", "H -3.431 -0.483 -0.533"], "saddle 7": ["B -2.358 -1.123 -0.738", "N -1.142 -0.720 -0.155", "Si -0.924 -0.180 1.443", "N 0.837 0.197 1.577", "N -1.639 -0.991 2.711", "N -1.615 1.503 1.563", "O -1.320 2.141 -2.843", "O 3.399 0.522 -2.238", "P 1.811 0.722 -1.893", "O 1.290 1.536 -3.059", "O 1.192 -0.669 -1.775", "O 1.743 1.473 -0.551", "O -0.464 3.042 -0.349", "O 2.327 -2.680 -0.490", "O 0.537 -2.700 1.557", "H -2.378 -1.447 -1.901", "H -3.368 -1.136 -0.074", "H -0.304 -0.715 -0.771", "H 1.075 0.768 2.398", "H 1.238 0.708 0.699", "H -1.470 -1.976 2.896", "H -2.144 -0.519 3.458", "H -2.633 1.505 1.416", "H -1.199 2.153 0.816", "H -0.368 1.876 -2.982", "H -1.796 1.305 -2.729", "H 1.197 -2.801 0.825", "H -1.457 1.954 2.476", "H 1.348 -0.692 1.674", "H -0.908 2.811 -1.199", "H 0.406 2.569 -0.425", "H 1.931 -1.921 -1.011", "H 2.325 -3.436 -1.096", "H 0.966 -3.075 2.340", "H 3.863 -0.004 -1.566"], "intermediate 6": ["B -2.022 0.719 1.948", "N -1.112 0.312 0.970", "Si -1.058 0.783 -0.711", "N 0.666 0.917 -1.380", "N -2.369 1.102 -1.727", "N -0.910 2.668 -0.204", "O -1.145 -2.935 0.456", "O 3.321 -1.786 2.032", "P 2.142 -1.473 0.940", "O 0.867 -1.784 1.711", "O 2.269 0.011 0.569", "O 2.380 -2.380 -0.261", "O 1.052 -1.871 -2.457", "O 1.474 2.406 1.568", "O -1.023 -0.999 -1.241", "H -2.853 1.564 1.697", "H -1.982 0.222 3.050", "H -0.452 -0.426 1.254", "H 1.362 0.553 -0.647", "H 0.963 1.867 -1.624", "H -2.844 0.369 -2.244", "H -2.820 2.008 -1.812", "H -1.734 2.982 0.319", "H -0.794 3.322 -0.986", "H -1.899 -2.945 1.065", "H -0.367 -2.598 0.994", "H -0.255 -1.370 -1.808", "H -0.098 2.781 0.432", "H 0.825 0.346 -2.219", "H 0.923 -2.692 -2.954", "H 1.598 -2.110 -1.639", "H 1.777 1.493 1.327", "H 1.104 2.316 2.458", "H -1.195 -1.730 -0.547", "H 4.210 -1.643 1.671"], "saddle 8": ["B -1.950 0.765 1.980", "N -1.086 0.333 0.974", "Si -1.007 0.830 -0.705", "N 0.730 0.986 -1.368", "N -2.306 1.292 -1.692", "N -0.790 2.715 -0.103", "O 0.732 -2.176 -2.336", "O 3.190 -2.098 1.937", "P 2.034 -1.671 0.864", "O 0.740 -1.932 1.616", "O 2.260 -0.196 0.523", "O 2.220 -2.566 -0.365", "O 1.638 2.202 1.648", "O -1.412 -2.904 0.365", "O -1.001 -0.857 -1.301", "H -2.723 1.677 1.780", "H -1.936 0.221 3.062", "H -0.485 -0.465 1.221", "H 1.397 0.491 -0.700", "H 1.083 1.940 -1.485", "H -2.811 0.616 -2.257", "H -2.718 2.219 -1.719", "H -1.601 3.031 0.438", "H -0.654 3.400 -0.854", "H 1.217 -1.707 -3.033", "H 1.399 -2.337 -1.534", "H -0.125 -1.467 -1.880", "H 0.026 2.771 0.531", "H 0.837 0.533 -2.282", "H 1.869 1.287 1.347", "H 1.226 2.078 2.515", "H -2.142 -2.866 1.001", "H -0.601 -2.633 0.880", "H -1.335 -1.553 -0.668", "H 4.088 -1.960 1.596"], "intermediate 7": ["B 0.747 -0.324 -3.401", "N 1.372 -0.237 -2.164", "Si 0.739 -0.136 -0.448", "N -0.588 1.215 -0.975", "N -0.587 -1.508 -0.801", "N 1.942 1.359 -0.064", "O 1.893 -1.301 0.147", "O -0.378 -0.985 3.386", "P -1.018 -0.122 2.195", "O -2.129 -0.918 1.533", "O -1.415 1.212 2.773", "O 0.168 0.063 1.192", "O -0.112 3.091 1.299", "O -3.398 0.304 -0.516", "O 1.215 -2.800 2.268", "H -0.465 -0.297 -3.480", "H 1.400 -0.426 -4.418", "H 2.392 -0.270 -2.209", "H 2.379 -1.778 -0.540", "H -0.546 2.020 -0.331", "H -1.102 -1.374 -1.676", "H -1.280 -1.555 -0.033", "H 1.478 2.088 0.496", "H 2.321 1.811 -0.900", "H -3.932 1.045 -0.194", "H 0.189 -1.735 3.035", "H 0.732 -3.573 1.939", "H -1.570 0.892 -0.934", "H -0.135 -2.423 -0.867", "H -0.451 3.982 1.468", "H 2.742 1.028 0.482", "H -3.027 -0.123 0.300", "H -0.616 2.486 1.904", "H 1.478 -2.287 1.453", "H -0.438 1.576 -1.920"], "saddle 9": ["B 3.819 -0.951 1.348", "N 2.450 -1.234 1.279", "Si 1.221 -0.491 0.278", "N 2.234 -0.537 -1.379", "N -0.113 -0.388 1.645", "N 0.321 -1.993 -0.420", "O -0.669 2.867 0.697", "O -3.052 1.398 -1.900", "P -2.307 0.302 -0.957", "O -2.319 0.858 0.483", "O -0.875 0.149 -1.460", "O -3.151 -0.958 -1.083", "O 1.372 1.149 0.203", "O -2.211 -2.749 0.709", "O -1.598 3.718 -1.760", "H 4.305 -0.129 0.605", "H 4.515 -1.528 2.151", "H 2.110 -1.926 1.949", "H 1.652 -0.221 -2.164", "H 2.625 -1.449 -1.640", "H 0.216 0.215 2.406", "H -0.364 -1.284 2.075", "H -0.139 -1.684 -1.290", "H 0.957 -2.771 -0.629", "H -1.378 2.147 0.694", "H -0.771 3.356 1.527", "H -2.630 -2.134 0.041", "H 0.654 1.768 0.483", "H -0.463 -2.378 0.150", "H -1.227 3.571 -0.857", "H -2.487 -3.639 0.444", "H -1.004 0.044 1.288", "H 3.020 0.117 -1.328", "H -2.140 4.517 -1.684", "H -2.569 2.267 -1.903"]}, "run_times": ["search by a learned potential (OrbMol-v2) plus a model of solvation, 3 runs (35 atoms): 774 to 910 s each on 32 vCPUs (AMD EPYC, Intel Xeon).", "convergence of saddles, with the descents to their ends, by B3LYP-D4 in C-PCM water, in PySCF, 32 runs (35 atoms): 112 to 2,527 s each on 16 vCPUs (AMD EPYC, Intel Xeon).", "relaxation of the lowest candidates by B3LYP-D4 in C-PCM water, in PySCF, 14 runs (35 atoms): 105 to 1,092 s each on 16 vCPUs (AMD EPYC, Intel Xeon).", "vibrations by B3LYP-D4 in C-PCM water, in PySCF, 19 runs (35 atoms): 1,009 to 1,572 s each on 32 vCPUs (AMD EPYC, Intel Xeon).", "def2-TZVPD single points in PySCF, in four functionals in SMD water, and in ωB97M-V also in C-PCM and a vacuum, 26 runs (35 atoms): 1,010 to 2,323 s each on 8 vCPUs (AMD EPYC, Intel Xeon).", "search by a learned potential (OrbMol-v2) plus a model of solvation, 4 runs (12 to 20 atoms): 99 to 636 s each on 16 vCPUs (AMD EPYC, Intel Xeon).", "relaxation of the lowest candidates by B3LYP-D4 in C-PCM water, in PySCF, 4 runs (3 to 15 atoms): 17 to 173 s each on 4 vCPUs (AMD EPYC).", "vibrations by B3LYP-D4 in C-PCM water, in PySCF, 4 runs (3 to 15 atoms): 7 to 346 s each on 4 vCPUs (AMD EPYC).", "relaxation of the lowest candidates by B3LYP-D4 in C-PCM water, in PySCF, 2 runs (20 atoms): 146 to 182 s each on 8 vCPUs (AMD EPYC).", "vibrations by B3LYP-D4 in C-PCM water, in PySCF, 2 runs (20 atoms): 343 to 352 s each on 16 vCPUs (AMD EPYC, Intel Xeon).", "def2-TZVPD single points in PySCF, in four functionals in SMD water, and in ωB97M-V also in C-PCM and a vacuum, 6 runs (3 to 20 atoms): 18 to 464 s each on 4 vCPUs (AMD EPYC, Intel Xeon).", "search by a learned potential (OrbMol-v2) plus a model of solvation, 2 runs (3 to 6 atoms): 10 to 15 s each on 4 vCPUs (AMD EPYC, Intel Xeon)."]}